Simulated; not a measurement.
{"formula": "KTlF4", "space_group": "P3_1", "property": "orbital make-up of the electronic states", "method": {"name": "r²SCAN, with Löwdin's projections of the states", "program": "our DFT code", "known_error": "In our tests on 61 crystals, our DFT code and VASP agreed within 0.05 eV on a centre and 1 point on a share nine times in ten, but another choice of orbitals often changes a share by 10 to 60% of itself, and typically moves a centre by 0.1 eV, or by 0.3 for an early metal's d and 0.7 for a metal's p."}, "notes": ["Our DFT code projects the states on free atoms' orbitals, made orthogonal by Löwdin's method, and our own script averages over energy, so counts and shares are approximate.", "A shell's centre is the mean energy of the middle 80% of its filled states, over all its element's atoms, and its marks are the means around their 10% and 90% points. Its count includes its share of the bonds, so a formally empty shell has one too.", "What a shell has below the lowest energy that is counted, as in the 2s bands of N, O and F, is left out, so its count can be short.", "Energies are from the valence-band top, and states are counted down to −12 eV, or −17 for K 3p and Tl 6s. A shell may have gaps between its marks, so its centre is a mean and needn't be a level. Weight in a distant band can pull a mark far out, and the centre too.", "The shares of the highest filled and the lowest empty state are means over any states that are degenerate with them. Those within 0.3 eV can differ, since a flatter band nearby can outweigh that state.", "The rest of the states lies in shells that aren't named, such as most elements' outer s, or in no orbital, as between the atoms. Most metals' empty p shells aren't projected on, so their neighbours' counts and shares take in part of that weight.", "These states are calculated without spin–orbit coupling, which would split Tl 6p.", "The remaining notes are on the crystal's structure and ground state.", "The gap of a halide in r²SCAN is typically 25 to 35% too narrow, by our tests."], "structure": {"cell": {"a": 8.067, "c": 10.193}, "sites": [["K", "3a", 0.0103, 0.1774, 0], ["K", "3a", 0.4999, 0.1488, 0.9761], ["Tl", "3a", 0.1533, 0.494, 0.6491], ["Tl", "3a", 0.3414, 0.3097, 0.319], ["F", "3a", 0.005, 0.6138, 0.7615], ["F", "3a", 0.0547, 0.1909, 0.2593], ["F", "3a", 0.077, 0.7316, 0.1989], ["F", "3a", 0.1296, 0.639, 0.4607], ["F", "3a", 0.2176, 0.0122, 0.4141], ["F", "3a", 0.2111, 0.6016, 0.9804], ["F", "3a", 0.4635, 0.1418, 0.2284], ["F", "3a", 0.5351, 0.1602, 0.7224]], "relaxed_in": "r²SCAN", "starting_structure": "a calculated one from the Materials Project"}, "values": {"filled_shells": {"K 3p": {"electrons_per_atom": 6.0, "centre_eV": -9.05, "lower_mark_eV": -9.2, "upper_mark_eV": -8.8}, "Tl 6s": {"electrons_per_atom": 0.6, "centre_eV": -4.27, "lower_mark_eV": -4.8, "upper_mark_eV": -3.1}, "Tl 6p": {"electrons_per_atom": 0.5, "centre_eV": -2.14, "lower_mark_eV": -3.5, "upper_mark_eV": -1.3}, "F 2p": {"electrons_per_atom": 5.6, "centre_eV": -1.12, "lower_mark_eV": -3.2, "upper_mark_eV": -0.2}}, "shares_within_0.3_eV_of_the_valence_band_top_percent": {"F 2p": 94, "the rest": 6}, "shares_within_0.3_eV_of_the_conduction_band_bottom_percent": {"Tl 6s": 47, "F 2p": 25, "Tl 6p": 1, "the rest": 27}, "shares_of_the_highest_filled_state_percent": {"F 2p": 92, "the rest": 8}, "shares_of_the_lowest_empty_state_percent": {"Tl 6s": 46, "F 2p": 23, "the rest": 31}}, "ground_state": {"method": "r²SCAN", "program": "our DFT code", "energy_above_hull_meV_per_atom": 0, "magnetic_order": "none"}, "notes_on_the_results": {"notes": ["The highest energy at which K 3p holds most of the states is −8.85 eV, and the next band begins 0.20 eV above that."]}, "run_times": {"this_property": ["Our DFT code, r²SCAN single point with density of states (36 atoms, 48 k-points, 384-point k-mesh for the density of states): 1.9 min on 16 vCPUs (AMD EPYC)."]}}